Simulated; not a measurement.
{"formula": "Mn2GaGe", "space_group": "I4mm", "property": "magnetic moments under pressure", "method": {"name": "r²SCAN, from cells of slightly less and more volume with the shape and atoms relaxed, at 0 K", "program": "dft", "known_error": "In our tests of r²SCAN on three strongly magnetic metals, the net moment's fall with pressure was within 12% of the measured one in two of them, but three times too small in YFe₂, and in 29 crystals whose d ln m/d ln V was 1 or more, another meta-GGA found no magnetic order in half, and typically differed by a factor of two in the rest."}, "notes": ["r²SCAN can give V, Cr or Mn moments that are too large, or that the real metal lacks, and may then make it far too soft. In one test, on ten metals in which a third or more of the atoms were of those elements and had at least 1 μB, three bulk moduli were 24 to 43% below the measured ones, and the rest within 18%.", "The remaining notes are on the crystal's structure and ground state.", "r²SCAN can give a metal moments that are too large, or that the real one lacks, and can choose the wrong order.", "r²SCAN's large moments on Mn made several metals' volumes over 5% too large in our tests."], "caution": "Some of these results are doubtful; see the notes after them.", "values": {"log_moment_slope_with_log_volume": 1.02, "hydrostatic_bulk_modulus_GPa": 70.7}, "structure": {"cell": {"a": 2.894, "c": 14.995}, "sites": [["Mn", "2a", 0, 0, 0], ["Mn", "2a", 0, 0, 0.3879], ["Ga", "2a", 0, 0, 0.6105], ["Ge", "2a", 0, 0, 0.7773]], "relaxed_in": "r²SCAN", "starting_structure": "a calculated one from the Open Quantum Materials Database"}, "ground_state": {"method": "r²SCAN", "program": "dft", "energy_above_hull_meV_per_atom": 88, "magnetic_order": "ferrimagnetic"}, "notes_on_the_results": {"notes": ["With 2% less and more volume (steps of 0.02 in ln V), and the shape and atoms relaxed, in the same magnetic order, the pressure changes by +1.32 and −1.51 GPa, which is a bulk modulus of 70.7 GPa. Each 1% of volume changes a by 0.35% and c by 0.30%.", "The integral of the spin density's size, which is 1.92 μB per atom, changes by −2.35% when squeezed and by +1.73% when stretched, so d ln m/d ln V is 1.02. The net moment changes by +0.081 and −0.024 μB per formula unit.", "Its elastic constants didn't settle whether the structure is mechanically stable, and these results are for it with its symmetry kept.", "The remaining notes are on the crystal's structure and ground state.", "Its opposed Mn moments are equal, as in an antiferromagnet, and it counts as ferrimagnetic only because no symmetry relates their sites."]}, "run_times": {"this_property": ["r²SCAN relaxation in a fixed cell, 5 runs (4 atoms, 3,456 k-points, spin-polarised): from 18 s (1 step) to 42 s (4 steps) on 16 vCPUs (AMD EPYC), summing to 2.5 min."]}}